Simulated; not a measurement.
{"formula": "TaIrGa", "space_group": "P-6m2", "property": "Mössbauer parameters", "of": {"nucleus": "193Ir"}, "method": {"name": "r²SCAN", "program": "dft", "known_error": "These runs use's own PAW data, which differ from the ground state's."}, "notes": ["Spin–orbit coupling is left out, which can move the gradients at and beside Ta and Ir. In our tests it moved some heavy elements' by next to nothing, and Bi's in Bi₂Se₃ by over half.", "The line was fitted to shifts from −2.26 to +0.26 mm/s, so one outside that range may be further off."], "values": {"sites": {"Ir": {"isomer_shift_mm_per_s": 0.32, "quadrupole_splitting_mm_per_s": 1.77, "Vzz_1e21_V_per_m2": 11.5, "asymmetry": 0, "Vzz_axis": "along c"}}}, "structure": {"cell": {"a": 4.321, "c": 2.845}, "sites": [["Ta", "1a", 0, 0, 0], ["Ir", "1d", "1/3", "2/3", 0.5], ["Ga", "1f", "2/3", "1/3", 0.5]], "relaxed_in": "r²SCAN", "starting_structure": "a calculated one from the Alexandria database"}, "ground_state": {"method": "r²SCAN", "program": "dft", "energy_above_hull_meV_per_atom": 28, "magnetic_order": "none"}, "notes_on_the_results": {"notes": ["The parameters are for atoms at rest. Velocities are for the γ ray of 73 keV. The splitting has the sign of eQVzz, for the ground level's tabulated quadrupole moment Q of +751 mb (Stone, IAEA, INDC(NDS)-0833, 2021).", "By Löwdin's projections in the DFT code, Ir's d orbitals hold 7.94 electrons, and dxy + dx²−y² − (dxz + dyz)/2 − dz² is +0.04, with z along the axis of Vzz. These counts move charge from anions to cations, so they compare only between sites with like neighbours, and to about 0.03 electron. A positive imbalance makes Vzz more positive, but uneven p orbitals, which aren't counted, often outweigh it.", "The isomer shift is against Ir metal, from the density at the nucleus by a straight line that is fitted to the measured shifts of 7 sites. So few sites make the known error itself unsure, and five of them are complex ions, which we calculated in salts of our own choice.", "The remaining notes are on the crystal's structure and ground state.", "The crystal lies 28 meV per atom above another structure of this formula, one from OQMD in space group P-62m."]}, "run_times": {"this_property": ["r²SCAN single point with electric field gradients (3 atoms, 26,364 k-points): 85 s on 4 vCPUs (Intel Xeon).", "r²SCAN single point with electric field gradients on a coarser k-mesh as a check (3 atoms, 10,469 k-points): 46 s on 4 vCPUs (Intel Xeon).", "r²SCAN single point (3 atoms, 5,175 k-points): 19 s on 4 vCPUs (AMD EPYC).", "Together these used 10 vCPU-minutes."]}}